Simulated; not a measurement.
{"formula": "CsAuI3", "space_group": "I4/mmm", "property": "relaxed structure and ground state", "method": {"name": "r²SCAN", "program": "VASP 6.6.1", "in_general": "The crystal is relaxed with density functional theory in VASP, a plane-wave PAW code, using r²SCAN, a meta-GGA functional, with spin. DFT starts from a learned potential's guess (PET-MAD or PET-OMat) where that lies near the starting structure, and from the starting structure too where the guess goes far. A few collinear magnetic orders are tried wherever a moment survives, and the relaxation keeps the starting symmetry unless such an order lowers it. All this is at 0 K, for perfectly ordered crystals, without zero-point energy, spin–orbit coupling, a Hubbard U or long-range dispersion forces. VASP gives the energies, forces and stresses, and our own optimiser moves the atoms and the cell, with the stress corrected for the finite cutoff.", "caveats": ["Spin–orbit coupling, which is left out, may narrow this gap. In our tests on 207 iodides, pooled over methods from PBE and r²SCAN to hybrids and G₀W₀, it took 0.2 eV off the gap in the median, and up to 0.5."]}, "values": {"volume_Å3_per_atom": 42.81, "density_g_per_cm3": 5.51, "formation_energy_eV_per_atom": -0.842, "cohesive_energy_eV_per_atom": 2.41, "band_gap_eV": 0.79, "least_direct_gap_eV": 0.81, "magnetic_order": "none"}, "structure": {"cell": {"a": 8.358, "c": 12.255}, "sites": [["Cs", "4d", 0, 0.5, 0.25], ["Au", "2a", 0, 0, 0], ["Au", "2b", 0, 0, 0.5], ["I", "4e", 0, 0, 0.2128], ["I", "8h", 0.273, 0.273, 0]], "relaxed_in": "r²SCAN", "starting_structure": "a measured one from the Crystallography Open Database", "before_relaxation": {"space_group": "I4/mmm", "cell": {"a": 8.284, "c": 12.092}, "sites": [["Cs", "4d", 0, 0.5, 0.25], ["Au", "2a", 0, 0, 0], ["Au", "2b", 0, 0, 0.5], ["I", "4e", 0, 0, 0.2139], ["I", "8h", 0.2742, 0.2742, 0]]}}, "measured": ["Measured at 297 K: a = 8.284 Å and c = 12.092 Å (Matsushita et al., Acta Crystallographica C, 1997; COD 2006239). The relaxed volume is 3.2% larger. In the measured cell, the relaxed fractional coordinates put every atom within 0.02 Å of its measured place."], "notes_on_the_results": {"notes": ["Relaxed CsAuI₃: space group I4/mmm, 10 atoms in the primitive cell, 42.81 Å³ per atom, 5.51 g/cm³", "Neighbours: Cs has 12 I (4 at 4.20 and 8 at 4.27 Å) [CsI₁₂ cuboctahedron]. Au1 has 6 I (2 at 2.61 and 4 at 3.23 Å, the nearest two 180° apart). Au2 has 6 I (4 at 2.68 and 2 at 3.52 Å) [AuI₄ square]. I1 has 2 Au at 2.61 and 3.52 Å (180° apart) and 4 Cs at 4.20 Å. I2 has 2 Au at 2.68 and 3.23 Å (180° apart) and 4 Cs at 4.27 Å.", "Formation energy: −0.842 eV per atom, from bcc Cs (space group Im-3m), fcc Au (space group Fm-3m) and solid I₂ (space group Cmce).", "Magnetism: no moments survive from a start with parallel spins.", "Band gap (r²SCAN): 0.79 eV, indirect, from a point near k = (0.43, 0, 0.05) to a point near k = (0.5, 0, 0.06). At their nearest, the two edges' k-points lie 0.05 Å⁻¹ apart. The least direct gap is 0.81 eV, at a point near k = (0.48, 0, 0.1). Spin–orbit coupling, which is left out, may narrow this gap. In our tests on 207 iodides, pooled over methods from PBE and r²SCAN to hybrids and G₀W₀, it took 0.2 eV off the gap in the median, and up to 0.5. Here k is in the reciprocal axes of the conventional cell."]}, "run_times": {"this_calculation": ["VASP, r²SCAN single point (10 atoms, 16 k-points, spin-polarised, light settings): 3.8 min on 4 vCPUs (AMD EPYC).", "The learned potential PET-OMat, finite-difference Hessian to precondition DFT's relaxation, 2 runs (10 atoms): 7 to 8 s each on 4 vCPUs (Intel Xeon).", "VASP, r²SCAN relaxation, 2 runs (10 atoms): 4.3 min (75 k-points, 3 steps) and 5.4 min (3×3×3 k-mesh, 4 steps) on 16 vCPUs (Intel Xeon).", "VASP, r²SCAN single point with band energies (10 atoms, 75 k-points, bands at 94 k-points): 6.9 min on 16 vCPUs (AMD EPYC).", "Together these used 4.7 vCPU-hours."]}}